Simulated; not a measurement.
{"formula": "Cs3LaNp2Se6", "space_group": "C2/m", "property": "refractive index and optical absorption", "method": {"name": "r²SCAN+rVV10 by independent particles, moved to HSE06's gap, without excitons, local fields, phonons or spin–orbit coupling", "program": "dft", "known_error": "We have no test on magnets, and in our tests on 54 other crystals with direct gaps over 1.2 eV, it missed the refractive index measured below the gap by 3% on average."}, "notes": ["Spin–orbit coupling, which is left out, splits a partly filled f shell, and may change the gap and this spectrum markedly.", "The onsets share the error of HSE06's gap. We have no test on such magnets, and in our tests on four magnetic dioxides of actinides HSE06 missed the measured gap by 0.3 eV on average.", "Coordinates of k are in the reciprocal axes of the conventional cell.", "The remaining notes are on the crystal's structure and ground state.", "A partly filled 5f shell has several states in r²SCAN, and a calculation can end in one that is up to 0.1 eV per atom above the lowest, with another gap and another ranking of the magnetic orders.", "The ground state's moments on neptunium are the spins alone, without the orbital moments that spin–orbit coupling brings. The real moments on neptunium, and their order, may be quite different, or they may vanish.", "r²SCAN puts the filled 5f levels of neptunium too high and the empty ones too low, so the real gap may be much wider than r²SCAN's.", "With spin–orbit coupling a gap in r²SCAN+rVV10 is usually too narrow, so it needn't be nearer the real one than the gap without.", "r²SCAN+rVV10 can choose the wrong magnetic order, or give one to a crystal that really has none."], "caution": "The crystal's structure or ground state is in some doubt; see the notes after the results.", "structure": {"cell": {"a": 7.595, "b": 13.156, "c": 8.681, "beta": 106.96}, "sites": [["Cs", "2a", 0, 0, 0], ["Cs", "4g", 0, 0.3347, 0], ["La", "2d", 0, 0.5, 0.5], ["Np", "4h", 0, 0.1668, 0.5], ["Se", "4i", 0.2248, 0, 0.6902], ["Se", "8j", 0.233, 0.3307, 0.6909]], "relaxed_in": "r²SCAN+rVV10", "starting_structure": "a calculated one from the Alexandria database"}, "values": {"refractive_index_at_long_wavelengths": 2.34, "electronic_permittivity": 5.48, "refractive_index_at_589_nm": 2.65, "refractive_index_at_589_nm_by_polarisation": {"perpendicular to the ab plane": 2.3, "along a": 2.81, "along b": 2.81}, "birefringence_at_long_wavelengths": 0.241, "birefringence_at_589_nm": 0.51, "abbe_number": null, "onset_of_direct_absorption_at_1_per_μm_eV": 1.85, "onset_above_band_gap_eV": 0.21, "onset_of_direct_absorption_at_10_per_μm_eV": 2.37, "direct_absorption_at_589_nm_per_μm": 6.1, "efficiency_of_an_ideal_solar_cell_0.5_μm_thick_by_direct_absorption_percent": 22.2}, "ground_state": {"method": "r²SCAN+rVV10", "program": "dft", "energy_above_hull_meV_per_atom": 1, "magnetic_order": "ferromagnetic", "kind_of_order_is_decided_in_this_method": false}, "notes_on_the_results": {"notes": ["Every transition is moved up by 0.84 eV, which makes the least direct gap 1.84 eV, as in HSE06. The band gap in HSE06 is 1.63 eV, and without phonons nothing is absorbed between the two.", "The transition across r²SCAN+rVV10's least direct gap, at the zone-boundary point k = (0, 1, 0), is weak: its Kane energy 2|p|²/m is 0.67 eV, as a mean over polarisations. The first transition at that point whose mean Kane energy is 1 eV or more lies 1.76 eV higher.", "Some polarisation reaches 1 per μm at 1.84 eV, and at 2.37 eV all of them do, a spread of 0.53 eV. The first polarisation lies along b and the last perpendicular to the ab plane, 90° apart.", "Up to 9 eV, the mean ε₂, smoothed by 0.1 eV, has peaks of 2.6 at 2.5 eV, 2.6 at 3.0 eV, 5.8 at 5.2 eV and 7.8 at 7.6 eV.", "Light of 589 nm lies above the direct gap, so the index there is the real part of a complex one, which we haven't tested and which can change fast with the wavelength. The mean index doesn't rise from 656 nm to 486, where it is 2.74 and 2.45, so it has no Abbe number.", "Sunlight (AM1.5G) offers 24.5 mA/cm² above the band gap of 1.63 eV, of which a film 500 nm thick on a mirror, with no reflection at its front, absorbs 18.2 by direct transitions. With only the radiative loss of a perfect absorber with that gap, a film's efficiency would be 22.2%.", "In a magnet one shift for all transitions is crude, and those within an ion's own shell, which colour many such crystals, are missing. With Np, spin–orbit coupling could lower the edge by anything from almost nothing to about 1.2 eV, and no value from this spectrum is corrected for that. If p, d or f levels of Np form a band edge, spin–orbit coupling mixes them, which can brighten a weak or forbidden transition, though not one that parity forbids, and can shrink the spread between polarisations. r²SCAN+rVV10 misplaces the f levels of La and Np, so the transitions from or to them are unreliable.", "The remaining notes are on the crystal's structure and ground state.", "The magnetic order is undecided, since the lowest states are too close to rank with confidence.", "The gap depends on the order: in r²SCAN+rVV10 and on the same k-points, another state, with opposed spins and no net moment, has a gap that is 0.12 eV wider."]}, "run_times": {"this_property": ["HSE06 single point with band energies, 2 runs (12 atoms, 3×3×3 k-mesh, bands at 8 k-points, spin-polarised): 12 to 16 min each on 16 vCPUs.", "PBEsol+U single point, 2 runs (12 atoms, 8 k-points, spin-polarised): 31 s to 4.8 min each on 4 vCPUs (Intel Xeon).", "PBEsol+U search for the lowest filling of the orbitals (12 atoms, 8 k-points, spin-polarised, light settings): 2.4 min on 4 vCPUs (Intel Xeon).", "r²SCAN+rVV10 single point with independent-particle optics (12 atoms, 120 k-points, 107 empty bands, k·p interpolation between the k-points, spin-polarised): 22 min on 32 vCPUs (Intel Xeon).", "r²SCAN+rVV10 single point with independent-particle optics (12 atoms, 120 k-points, 1 k-point for the optics, 57 empty bands, spin-polarised): 4.3 min on 16 vCPUs (Intel Xeon).", "Together these used 21 vCPU-hours."]}}